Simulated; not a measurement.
{"formula": "Li4Y3UTe8", "space_group": "R-3m", "property": "Bader charges", "method": {"name": "r²SCAN+rVV10, with Bader's analysis of the density", "program": "our DFT code", "known_error": "In our tests on over 100 crystals, our DFT code's and VASP's mean charges of an element differed by 0.01 e in the median, and by about 0.3 e at most, in perchlorates, where our DFT code's match a calculation with all the electrons."}, "notes": ["A Bader charge is not an oxidation state: in a salt it's usually smaller, and in an alloy it also counts how the atoms share the space.", "Our own script averages the atoms' charges, and gives any maximum of the density on a bond between two like atoms of a non-metal or metalloid to those atoms.", "The values leave out spin–orbit coupling.", "The remaining notes are on the crystal's structure and ground state.", "A partly filled 5f shell has several states in r²SCAN, and a calculation can end in one that is up to 0.1 eV per atom above the lowest, with another gap and another ranking of the magnetic orders.", "The ground state's moments on uranium are the spins alone, without the orbital moments that spin–orbit coupling brings. The real moments on uranium, and their order, may be quite different, or they may vanish.", "The ground state's band edges weren't searched for again with spin–orbit coupling, so its gap with that may be too wide. The ground state's two gaps alone don't show whether spin–orbit coupling has inverted the bands.", "With spin–orbit coupling a gap in r²SCAN+rVV10 is usually too narrow, unless the bands are inverted, so it needn't be nearer the real one than the gap without.", "r²SCAN+rVV10 can choose the wrong magnetic order, or give one to a crystal that really has none."], "caution": "The crystal's structure or ground state is in some doubt; see the notes after the results.", "structure": {"cell": {"a": 8.699, "c": 21.082}, "sites": [["Li", "3a", 0, 0, 0], ["Li", "9e", 0.5, 0, 0], ["Y", "9d", 0.5, 0, 0.5], ["U", "3b", 0, 0, 0.5], ["Te", "6c", 0, 0, 0.2515], ["Te", "18h", 0.1637, 0.8363, 0.0806]], "relaxed_in": "r²SCAN+rVV10", "starting_structure": "a calculated one from the Alexandria database"}, "values": {"mean_charges_e": {"Li": 0.91, "Y": 1.86, "U": 1.69, "Te": -1.36}, "mean_basin_volumes_Å3": {"Li": 4.3, "Y": 16.4, "U": 23.6, "Te": 46.3}}, "ground_state": {"method": "r²SCAN+rVV10", "program": "our DFT code", "energy_above_hull_meV_per_atom": 9, "magnetic_order": "antiferromagnetic", "kind_of_order_is_decided_in_this_method": false}, "notes_on_the_results": {"notes": ["The remaining notes are on the crystal's structure and ground state.", "In r²SCAN+rVV10, a gap as narrow as this crystal's is often half the real one, or less."]}, "run_times": {"this_property": ["Our DFT code, r²SCAN+rVV10 single point with Bader charges, with its SCF unconverged (32 atoms, 256 k-points, spin-polarised): 69 min on 16 vCPUs (Intel Xeon).", "Our DFT code, r²SCAN+rVV10 single point with Bader charges (32 atoms, 256 k-points, spin-polarised): 77 min on 32 vCPUs (Intel Xeon).", "Together these used 59 vCPU-hours."]}}